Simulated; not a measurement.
{"formula": "AgNb3O8", "space_group": "Ibam", "property": "band gap under pressure", "method": {"name": "r²SCAN, from cells of slightly less and more volume with the shape and atoms relaxed, at 0 K", "program": "dft", "known_error": "In our tests of r²SCAN on nine mostly stiff crystals without moments, the gap's dE/d ln V was on average 1.0 eV from the measured one and its dE/dP 7 meV per GPa, though a soft crystal's error per GPa can be many times that."}, "notes": ["The remaining notes are on the crystal's structure and ground state.", "The measured crystal that matches it was made under high pressure, and may be only metastable at normal pressure.", "A real form can lie above another if it is made at high pressure or temperature. DFT can also misrank two forms, as r²SCAN puts rutile above anatase, and hcp Co above bcc.", "r²SCAN puts Cu's and Ag's filled d levels too high, so such a compound's gap is typically 0.8 to 1.5 eV too narrow, and can close."], "values": {"gap_slope_with_pressure_meV_per_GPa": -8.0, "gap_slope_with_log_volume_eV": 1.5, "least_direct_gap_slope_with_log_volume_eV": 1.73, "hydrostatic_bulk_modulus_GPa": 189}, "structure": {"cell": {"a": 7.396, "b": 10.359, "c": 7.048}, "sites": [["Ag", "4a", 0, 0, 0.25], ["Nb", "4b", 0.5, 0, 0.25], ["Nb", "8j", 0.2453, 0.2338, 0], ["O", "8j", 0.0124, 0.1684, 0], ["O", "8j", 0.1097, 0.5744, 0], ["O", "16k", 0.1924, 0.3581, 0.1994]], "relaxed_in": "r²SCAN", "starting_structure": "a measured one from the Crystallography Open Database"}, "ground_state": {"method": "r²SCAN", "program": "dft", "energy_above_hull_meV_per_atom": 9, "band_gap_eV": 1.9, "magnetic_order": "none"}, "notes_on_the_results": {"notes": ["With 2% less and more volume (steps of 0.02 in ln V), and the shape and atoms relaxed, the pressure changes by +3.96 and −3.58 GPa, which is a bulk modulus of 189 GPa. Each 1% of volume changes a by 0.54%, b by 0.08% and c by 0.38%.", "The r²SCAN gap changes by −28 meV when squeezed and by +32 meV when stretched, so dE/d ln V is 1.50 eV and dE/dP is −8.0 meV per GPa.", "The least direct gap changes by −36 meV when squeezed and by +33 meV when stretched, so its dE/d ln V is 1.73 eV and its dE/dP is −9.1 meV per GPa.", "The remaining notes are on the crystal's structure and ground state.", "The crystal lies 9 meV per atom above another structure of this formula, one built by analogy with a form of AgTa₃O₈, in space group P2_1/c."]}, "run_times": {"this_property": ["r²SCAN relaxation in a fixed cell, 6 runs (24 atoms, 144 k-points): from 15 s (3 steps) to 28 s (6 steps) on 16 vCPUs (AMD EPYC), summing to 2.1 min.", "r²SCAN single point with band energies, 3 runs (24 atoms): from 8 s (45 k-points, bands at 38 k-points) to 9 s (45 k-points, bands at 39 k-points) on 16 vCPUs (AMD EPYC), summing to 26 s.", "Together these used 40 vCPU-minutes."]}}